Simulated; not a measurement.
{"formula": "RaMg(CO3)2", "space_group": "R-3m", "property": "band gap", "method": {"name": "HSE06, without phonons or spin–orbit coupling, but for the values that name the coupling", "program": "dft"}, "notes": ["The change that spin–orbit coupling makes to the gap is from HSE06 made self-consistent with it.", "Coordinates of k are in the reciprocal axes of the conventional cell.", "The remaining notes are on the crystal's structure and ground state.", "Nearly all the compounds of Ra from which the hull is built are copies of like elements' compounds, so a missing competing phase is likelier than usual."], "values": {"band_gap_eV": 6.14, "gap_type": "indirect", "valence_top_at": "Γ", "conduction_bottom_at": "zone-boundary point k = (0, 0, 1.5)", "least_direct_gap_eV": 6.23, "least_direct_gap_at": "zone-boundary point k = (0, 0, 1.5)", "band_gap_with_spin_orbit_eV": 6.14, "least_direct_gap_with_spin_orbit_eV": 6.23}, "structure": {"cell": {"a": 5.076, "c": 16.905}, "sites": [["Ra", "3a", 0, 0, 0], ["Mg", "3b", 0, 0, 0.5], ["C", "6c", 0, 0, 0.2382], ["O", "18h", 0.146, 0.854, 0.2404]], "relaxed_in": "r²SCAN", "starting_structure": "a guess, made by putting other elements into another crystal's structure, with its cell estimated from like compounds, by learned potentials and a fit to DFT's volumes"}, "ground_state": {"method": "r²SCAN", "program": "dft", "energy_above_hull_meV_per_atom": 0, "band_gap_eV": 4.85, "band_gap_with_spin_orbit_eV": 4.85, "magnetic_order": "none"}, "notes_on_the_results": {"notes": ["The remaining notes are on the crystal's structure and ground state.", "The crystal's relaxation began in space group R-3c with 20 atoms in the primitive cell, and ended within 0.03 Å of the higher symmetry of space group R-3m."], "on_the_method": {"known_error": "In our tests on 19 crystals other than halides to which it gave over 6 eV, HSE06 missed the measured gap, mostly an edge of absorption, by 0.65 eV on average, and was usually too narrow."}}, "run_times": {"this_property": ["HSE06 single point (10 atoms, 50 k-points): 5 s on 16 vCPUs (AMD EPYC).", "HSE06 single point with band energies (10 atoms, 36 k-points, bands at 1 k-point): 4 s on 16 vCPUs (AMD EPYC).", "HSE06+SOC single point with band energies (10 atoms, 36 k-points, bands at 1 k-point): 99 s on 32 vCPUs (Intel Xeon).", "Together these used 55 vCPU-minutes."]}}